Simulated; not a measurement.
{"formula": "ZnMnIn2O6", "space_group": "R3", "property": "infrared spectrum", "method": {"name": "r²SCAN+U (U = 1.7 eV on Mn), from the harmonic vibrations at Γ and the Born charges, with those charges from Berry phases, and with the electronic permittivity in HSE06", "program": "dft", "known_error": "In our tests of r²SCAN on 200 measured infrared and Raman lines of 41 crystals, half of the frequencies were within 1.6% and nine in ten within 7%, soft ones worst, but no intensity was compared with a measurement; none of those tests was on a magnet."}, "notes": ["In our tests HSE06's electronic permittivity was 5% below the measured one in MnO, and 7 to 25% below PBEsol+U's in four oxides.", "By symmetry, the optical modes are 9A + 9E, seen in both Raman and infrared spectra.", "Only a few kinds of bond are examined in naming a mode's motion, so it may also stretch others.", "The lines are at their harmonic, transverse frequencies. Stability away from Γ wasn't calculated. Intensities are areas, averaged over directions and for a mole of the formula as it's written. A relative one has the largest as 100. Brackets give the direction of the field that is absorbed. Only the main shares of the kinetic energy are given.", "The remaining notes are on the crystal's structure and ground state.", "In our tests on oxides, the gap in r²SCAN with a U missed measured ones by 0.5 eV on average, and was about as often too wide as too narrow.", "r²SCAN+U can choose the wrong magnetic order, or give one to a crystal that really has none."], "values": {"infrared_active_lines": 18, "strongest_line_cm-1": 474, "its_intensity_km_per_mol": 4046, "total_intensity_km_per_mol": 8042, "highest_polar_longitudinal_frequency_cm-1": 670, "lines": [{"frequency_cm-1": 122, "symmetry": "A (∥ c)", "relative_intensity": 3, "raman_active": true, "kinetic_energy": "Zn 45%, In 40%"}, {"frequency_cm-1": 170, "symmetry": "A (∥ c)", "relative_intensity": 0, "raman_active": true, "kinetic_energy": "In 56%, Zn 36%"}, {"frequency_cm-1": 175, "symmetry": "E (⊥ c)", "relative_intensity": 0, "raman_active": true, "kinetic_energy": "In 58%, Zn 36%"}, {"frequency_cm-1": 191, "symmetry": "E (⊥ c)", "relative_intensity": 1, "raman_active": true, "kinetic_energy": "In 51%, Zn 41%"}, {"frequency_cm-1": 211, "symmetry": "A (∥ c)", "relative_intensity": 19, "raman_active": true, "kinetic_energy": "In 45%, O 44%"}, {"frequency_cm-1": 251, "symmetry": "E (⊥ c)", "relative_intensity": 17, "raman_active": true, "kinetic_energy": "O 61%, In 20%, Mn 18%"}, {"frequency_cm-1": 303, "symmetry": "E (⊥ c)", "relative_intensity": 9, "raman_active": true, "kinetic_energy": "O 75%"}, {"frequency_cm-1": 358, "symmetry": "E (⊥ c)", "relative_intensity": 1, "raman_active": true, "kinetic_energy": "O 79%, Mn 19%"}, {"frequency_cm-1": 398, "symmetry": "A (∥ c)", "relative_intensity": 7, "raman_active": true, "kinetic_energy": "O 49%, Mn 47%"}, {"frequency_cm-1": 411, "symmetry": "A (∥ c)", "relative_intensity": 0, "raman_active": true, "kinetic_energy": "O 98%"}, {"frequency_cm-1": 421, "symmetry": "E (⊥ c)", "relative_intensity": 2, "raman_active": true, "kinetic_energy": "O 92%"}, {"frequency_cm-1": 474, "symmetry": "E (⊥ c)", "relative_intensity": 100, "raman_active": true, "kinetic_energy": "O 67%, Mn 31%", "motion": "stretches Mn–O"}, {"frequency_cm-1": 476, "symmetry": "A (∥ c)", "relative_intensity": 7, "raman_active": true, "kinetic_energy": "O 96%"}, {"frequency_cm-1": 509, "symmetry": "A (∥ c)", "relative_intensity": 25, "raman_active": true, "kinetic_energy": "O 84%, Mn 16%", "motion": "stretches Mn–O"}, {"frequency_cm-1": 526, "symmetry": "E (⊥ c)", "relative_intensity": 2, "raman_active": true, "kinetic_energy": "O 97%"}, {"frequency_cm-1": 593, "symmetry": "A (∥ c)", "relative_intensity": 0, "raman_active": true, "kinetic_energy": "O 99%"}, {"frequency_cm-1": 599, "symmetry": "E (⊥ c)", "relative_intensity": 2, "raman_active": true, "kinetic_energy": "O 97%"}, {"frequency_cm-1": 634, "symmetry": "A (∥ c)", "relative_intensity": 0, "raman_active": true, "kinetic_energy": "O 100%", "motion": "stretches Mn–O and Zn–O"}]}, "structure": {"cell": {"a": 5.267, "c": 13.866}, "sites": [["Zn", "3a", 0, 0, 0], ["Mn", "3a", 0, 0, 0.4836], ["In", "3a", 0, 0, 0.2723], ["In", "3a", 0, 0, 0.7801], ["O", "9b", 0.0036, 0.6225, 0.2207], ["O", "9b", 0.0599, 0.3712, 0.0605]], "relaxed_in": "r²SCAN+U (U = 1.7 eV on Mn)", "starting_structure": "a calculated one from the Alexandria database"}, "ground_state": {"method": "r²SCAN+U", "program": "dft", "energy_above_hull_meV_per_atom": 50, "magnetic_order": "ferromagnetic"}, "notes_on_the_results": {"notes": ["The Born charges, as means over directions and each element's atoms, are 2.72 for Zn, 3.94 for Mn, 3.43 for In and −2.25 for O. A line's dipole needn't follow from the mean Born charges, since their principal values run from 2.47 to 4.01 for In and from −3.55 to −1.43 for O."]}, "run_times": {"this_property": ["r²SCAN+U finite-difference Γ-point phonons with their ground state (10 atoms, 5×5×5 k-mesh, spin-polarised): 2.4 min on 16 vCPUs (Intel Xeon).", "r²SCAN+U single point with Berry-phase polarisation (10 atoms, 6×6×6 k-mesh, spin-polarised): 32 s on 4 vCPUs (Intel Xeon).", "r²SCAN+U single point with Berry-phase polarisation, 20 runs (10 atoms, 6×6×6 k-mesh, spin-polarised): 12 to 32 s each on 16 vCPUs (Intel Xeon), summing to 6.6 min.", "HSE06 single point (10 atoms, 50 k-points, spin-polarised): 47 s on 16 vCPUs (Intel Xeon).", "HSE06 DFPT permittivity and Born charges with their ground state (10 atoms, 50 k-points, further k-points of its own for the field's response, spin-polarised): 3.9 min on 16 vCPUs (Intel Xeon).", "Together these used 3.7 vCPU-hours."]}}